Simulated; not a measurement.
{"fragment": "H", "formula": "H", "covered_by": "CH3*, 8 in the cell, or 7.9 a nm²", "face": "Rh(111)", "about": "Part of a network of reactions for the thermal atomic layer deposition of Rh on itself. The slab was cut from the crystal at rev-vdW-DF2's lattice (a = 3.811 Å), and is 6.6 Å thick, with its lowest 50% of atoms held. In rev-vdW-DF2's tests of this slab with Cl, CO and an adatom, a finer k-mesh than the energies' moved an energy of adsorption by up to 0.01 eV (0.6%), a wider cell (where the site was the same) by 0.04 eV (2.1%), and more held layers by 0.06 eV (3.0%), where the percentages are of those energies' mean size. The clean slab has no moment in rev-vdW-DF2, but r²SCAN+rVV10 has a magnetic state that is 3 meV an atom lower, which isn't used.", "method": "Plane-wave PAW DFT in our DFT code. rev-vdW-DF2 made the structures and vibrations, from starts that learned potentials proposed, and r²SCAN+rVV10, optB88-vdW and RPBE are single points on those structures. optB88-vdW is close kin to rev-vdW-DF2, so their agreement shows little. RPBE has no dispersion, so it binds large fragments too weakly, to the slab and to each other. A star marks what is adsorbed. Energies are electronic, with no zero-point energy unless they say so. PET-MAD ran with D3 dispersion. The slab is Rh64, with its lowest 32 atoms held, in a cell of 1.01 nm² by 22.5 Å, with a dipole correction. Its k-mesh is 2×2 shifted for structures and 3×3 shifted for energies, which are extrapolated from a Gaussian smearing of 0.2 eV. Each energy had a search for lower electronic states. rev-vdW-DF2's also tested for a magnet, and the other methods have spin only where it found one. In a bond or a structure the slab's atoms are marked (s) and the layer's (l), and z is from the slab's highest atom under the layer alone. Atoms count as bonded within 1.22 times the sum of their covalent radii plus 0.1 Å, and hollows of different stacking aren't told apart. Wavenumbers are with the slab held still, so by the reduced mass the stretch of a bond to one of its atoms is too low, by up to about half where that atom is much the lighter. The layer is held still too, so the stretch of a heavy atom's bond to one of its light atoms can be several times too low. The layer's copies are spectators, and whatever the equation names is added to them. Every structure has that same count, which stay whole on the slab but are arranged anew, and its energy is taken against the layer alone, as its own search arranged it, which needn't be the lowest way. What is added can squeeze the spectators into the rest of a small cell, which can cost more than on a wide face at this coverage. Only a metal atom that is added, bare or in a complex, may bond to spectators, and not if one of its ligands is their like. Any other bond to one counts as another species, and so as another step. Whether such a layer would form, or last at a process's temperature, isn't tested here.", "the_layer_alone_in_rev-vdW-DF2": {"copies_by_their_bonds": {"C to 1 Rh": 4, "C to 3 Rh": 4}}, "known_errors": ["Against 9 binding energies of H, O and small molecules on Ru, Rh and Ir, derived from measurements, the mean absolute error was 0.33 eV (29% of the mean size) in rev-vdW-DF2, 0.49 (43%) in r²SCAN+rVV10, 0.33 (29%) in optB88-vdW and 0.29 (25%) in RPBE. In rev-vdW-DF2, all of them were too strong. RPBE's error is mostly that of NH₃ and two alkanes, which it binds too weakly or not at all. In rev-vdW-DF2, 7 differences between them of over 0.2 eV (0.61 on average) were 25% off, and 100% had the right sign. So rev-vdW-DF2 missed our pass mark (0.2 eV and 25%, with differences under 50% off and 85% right in sign). Trends between faces are barely tested. No measured case had a halogen, a precursor or a large ligand, or was on Mo or a compound.", "That check is of clean faces. Among spectators only two values were checked, water's binding among O on Ru and CO's barrier to burning among O on Rh (with 0.44 of a layer, against the measured 0.5), and the mean absolute error was 0.18 eV (20% of the mean size) in rev-vdW-DF2, 0.33 (37%) in r²SCAN+rVV10, 0.18 (21%) in optB88-vdW and 0.27 (30%) in RPBE. These are too few for a pass.", "A lower arrangement may exist. A fragment that is no step's reactant has seldom had such a start.", "Of 161 random states and tops on covered faces, a search twice as long from another seed found one lower by over 0.1 eV for 29 (18%), by 1.12 eV at most, and only a higher one for 25. It found one for 1 of the 2 that had none.", "In 14 random cases with no spin in the narrower cells, VASP's r²SCAN+rVV10 gave the saddles' heights over their two ends within 0.008 eV of this program's on average (1.0% of their mean size), and 0.04 eV at worst."], "search": "The learned potential PET-MAD relaxed 72 starts, and then 32 changes to the lowest. Some were set aside, as a spectator broke up (6 starts); a spectator rose out of contact with the slab (4 starts). Another learned potential relaxed the lowest again. DFT relaxed 5 of the proposed structures.", "reaction": "0.5 H2(g) → H*", "its_energy_eV": {"covered": {"rev-vdW-DF2": -0.17, "r²SCAN+rVV10": -0.26, "optB88-vdW": -0.15, "RPBE": -0.05, "range": "0.21 eV, 133% of their mean size (0.11 eV without RPBE)", "signs": "agree"}, "clean": {"rev-vdW-DF2": -0.52, "r²SCAN+rVV10": -0.64, "optB88-vdW": -0.46, "RPBE": -0.37}}, "rise_from_the_clean_face_eV": {"rev-vdW-DF2": 0.35, "r²SCAN+rVV10": 0.37, "optB88-vdW": 0.31, "RPBE": 0.32, "range": "0.06 eV, 18% of their mean size (0.06 eV without RPBE)", "signs": "agree"}, "in_rev-vdW-DF2": {"bonded": "H to 3 Rh", "bonded_on_the_clean_face": "H to 3 Rh", "bonds_to_the_slab_Å": {"H1–Rh(s)": [1.79, 1.81, 1.84]}, "bader_charge_e": -0.14, "work_function_eV": {"the_layer_alone": 4.34, "with_it": 4.37}, "wavenumbers_cm-1": "874 937 1195", "to_the_nearest_spectators_Å": ["H1–H(l) 2.36", "H1–C(l) 2.40", "H1–C(l) 2.78"], "structure_Å": "H1 0.00 0.00 0.81; Rh(s) -0.01 -1.57 -0.05; Rh(s) -1.41 0.85 0.07; Rh(s) 1.38 0.83 -0.09; H(l) 1.41 1.45 2.03; C(l) -1.75 0.97 2.14; C(l) -0.82 -2.50 1.71"}, "run_times": ["a search for a fragment's layers with the learned potential PET-MAD (120 atoms): 3,478 s on 16 vCPUs (AMD EPYC).", "anneals by molecular dynamics, and relaxations with a learned potential, and not DFT (96 atoms): 101 s on one shared H100.", "relaxations with a learned potential, and not DFT, 2 runs (96 to 97 atoms): 2 to 3 s each on one shared H100.", "rev-vdW-DF2 relaxation of a slab in our DFT code, 10 runs (96 to 97 atoms): 35 to 214 s each on 16 vCPUs (AMD EPYC).", "rev-vdW-DF2 single point on a slab in our DFT code, with a search for lower electronic states, 3 runs (96 to 97 atoms): 74 to 630 s each on 16 vCPUs (AMD EPYC, Intel Xeon).", "a search for a fragment's poses with the learned potential PET-MAD (65 atoms): 43 s on 16 vCPUs (AMD EPYC).", "a search for a fragment's poses among spectators with the learned potential PET-MAD (97 atoms): 314 s on 16 vCPUs (Intel Xeon).", "r²SCAN+rVV10 single point on a slab in our DFT code, with a search for lower electronic states, 2 runs (96 to 97 atoms): 121 to 244 s each on 16 vCPUs (AMD EPYC, Intel Xeon).", "optB88-vdW single point on a slab in our DFT code, with a search for lower electronic states, 2 runs (96 to 97 atoms): 51 to 52 s each on 16 vCPUs (AMD EPYC).", "RPBE single point on a slab in our DFT code, with a search for lower electronic states, 2 runs (96 to 97 atoms): 35 to 50 s each on 16 vCPUs (AMD EPYC).", "rev-vdW-DF2 force constants of an adsorbate by finite differences in our DFT code (97 atoms): 110 s on 16 vCPUs (Intel Xeon)."]}